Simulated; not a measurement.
{"series": "the dangling bond left at site 104 in a stack of HfO₂/SiO₂ on Si(001), and in stacks of the same bonding, by the high-κ layer's share of Zr", "what_changes": "the high-κ layer's share of Zr", "about": "These values are gathered from the members' own records, and the series may have further members that aren't given here. A pair of members is compared in the methods that have both. The methods disagree on it if two put it in opposite orders, each by more than any stated margin, and it's otherwise too close to tell if one is within that margin. Signs are counted likewise. A percentage is null where the mean size is within the margin. Agreement between methods doesn't show that they're right.", "quantities": [{"quantity": "the level +1/0, in eV over the valence edge that each member names", "methods_and_checks": ["Plane-wave PAW DFT, with waves that fade out about a cutoff of 510 eV and end at 561, the one k-point (¼, ¼, ¼) and 0.01 eV of Gaussian smearing. The meta-GGA r²SCAN and the screened hybrid HSE06 each relaxed all the atoms, at a fixed lattice. Each cell is a periodic stack of 200 to 350 atoms or so, and a charge's images are corrected for in a model of layered dielectrics. Each charge has the lowest form that a search found near that site with the charge kept at the defect. Where a level lies outside the stack's gap, one of its charges is only metastable, and may lie several eV over a form that gives its carrier to the bands. A layer's band edges are calculated apart, in the same functional on a k-mesh, and lined up by the potential at its inner atoms. They are the bulk material's, and lack a thin layer's confinement, though a monolayer's are those of the lone sheet. A crystal's have r²SCAN's shift from spin–orbit coupling, which nothing else has, and a glass's lie in the tails of its bands. Against 10 measured levels of dangling bonds at Si and SiC under SiO₂, HSE06 was 0.58 eV off on average (28% of the gap). That failed our check, as it did no better between like cases than predicting no change. On Si its +1/0 levels were on average 0.31 eV too low (28%), and its 0/−1 levels 0.13 eV too high (12%). On SiC those of a C adatom over a second-layer C, which may not be the measured centre, were 2.01 eV too high (62%). Against 46 measured levels of main-group defects in bulk crystals, placed in the middle of such stacks' channels, HSE06 gave a value for 43, and was 0.13 eV off on average (7% of the gap). That missed our marks, but beat predicting no change between like cases. Against 24 measured levels of transition metals placed likewise, HSE06 was 0.18 eV off on average (13% of the gap). That passed our check. Against 9 measured levels in insulators, which are less surely assigned, HSE06 gave a value for 7, and was 0.54 eV off on average (8% of the insulator's calculated gap), mostly too low. That missed our marks, but beat predicting no change between like cases. Against 36 measured valence offsets at insulators, HSE06 was 0.73 eV off on average (36% of their size), mostly too low. That missed our marks, but beat predicting no change between like cases. HSE06's isotropic hyperfine couplings were a median of 22% from 9 measured ones. That missed our marks, but beat predicting no change between like cases."], "members": [{"member": "0%: a dangling bond on Si, backed by three Si, 0.6 Å into the Si from interface 1, the upper (001) face of Si under SiO₂ (at H104), from the valence edge of Si", "HSE06": -0.01, "HISS": 0.06, "TASK": -0.33, "r²SCAN": -0.15}, {"member": "48%: a dangling bond on Si, backed by three Si, 0.6 Å into the Si from interface 1, the upper (001) face of Si under SiO₂ (at H104), from the valence edge of Si", "HSE06": -0.01, "HISS": 0.06, "TASK": -0.33, "r²SCAN": -0.15}, {"member": "100%: a dangling bond on Si, backed by three Si, 0.6 Å into the Si from interface 1, the upper (001) face of Si under SiO₂ (at H104), from the valence edge of Si", "HSE06": 0.0, "HISS": 0.07, "TASK": -0.32, "r²SCAN": -0.15}], "agreement": {"margin": 0.05, "HISS against HSE06": {"on_each_member's_sign": {"agree": 0, "disagree": 0, "too_close_to_tell": 3}, "on_each_pair's_order": {"agree": 0, "disagree": 0, "too_close_to_tell": 3}, "mean_difference": 0.07, "mean_absolute_difference_as_percent_of_the_mean_size": null, "mean_absolute_difference_in_changes_between_members_as_percent_of_their_mean_size": null}, "TASK against HSE06": {"on_each_member's_sign": {"agree": 0, "disagree": 0, "too_close_to_tell": 3}, "on_each_pair's_order": {"agree": 0, "disagree": 0, "too_close_to_tell": 3}, "mean_difference": -0.32, "mean_absolute_difference_as_percent_of_the_mean_size": null, "mean_absolute_difference_in_changes_between_members_as_percent_of_their_mean_size": null}, "r²SCAN against HSE06": {"on_each_member's_sign": {"agree": 0, "disagree": 0, "too_close_to_tell": 3}, "on_each_pair's_order": {"agree": 0, "disagree": 0, "too_close_to_tell": 3}, "mean_difference": -0.143, "mean_absolute_difference_as_percent_of_the_mean_size": null, "mean_absolute_difference_in_changes_between_members_as_percent_of_their_mean_size": null}}}, {"quantity": "the level 0/−1, in eV over the valence edge that each member names", "methods_and_checks": ["Plane-wave PAW DFT, with waves that fade out about a cutoff of 510 eV and end at 561, the one k-point (¼, ¼, ¼) and 0.01 eV of Gaussian smearing. The meta-GGA r²SCAN and the screened hybrid HSE06 each relaxed all the atoms, at a fixed lattice. Each cell is a periodic stack of 200 to 350 atoms or so, and a charge's images are corrected for in a model of layered dielectrics. Each charge has the lowest form that a search found near that site with the charge kept at the defect. Where a level lies outside the stack's gap, one of its charges is only metastable, and may lie several eV over a form that gives its carrier to the bands. A layer's band edges are calculated apart, in the same functional on a k-mesh, and lined up by the potential at its inner atoms. They are the bulk material's, and lack a thin layer's confinement, though a monolayer's are those of the lone sheet. A crystal's have r²SCAN's shift from spin–orbit coupling, which nothing else has, and a glass's lie in the tails of its bands. Against 10 measured levels of dangling bonds at Si and SiC under SiO₂, HSE06 was 0.58 eV off on average (28% of the gap). That failed our check, as it did no better between like cases than predicting no change. On Si its +1/0 levels were on average 0.31 eV too low (28%), and its 0/−1 levels 0.13 eV too high (12%). On SiC those of a C adatom over a second-layer C, which may not be the measured centre, were 2.01 eV too high (62%). Against 46 measured levels of main-group defects in bulk crystals, placed in the middle of such stacks' channels, HSE06 gave a value for 43, and was 0.13 eV off on average (7% of the gap). That missed our marks, but beat predicting no change between like cases. Against 24 measured levels of transition metals placed likewise, HSE06 was 0.18 eV off on average (13% of the gap). That passed our check. Against 9 measured levels in insulators, which are less surely assigned, HSE06 gave a value for 7, and was 0.54 eV off on average (8% of the insulator's calculated gap), mostly too low. That missed our marks, but beat predicting no change between like cases. Against 36 measured valence offsets at insulators, HSE06 was 0.73 eV off on average (36% of their size), mostly too low. That missed our marks, but beat predicting no change between like cases. HSE06's isotropic hyperfine couplings were a median of 22% from 9 measured ones. That missed our marks, but beat predicting no change between like cases."], "members": [{"member": "0%: a dangling bond on Si, backed by three Si, 0.6 Å into the Si from interface 1, the upper (001) face of Si under SiO₂ (at H104), from the valence edge of Si", "HSE06": 0.82, "HISS": 1.16, "TASK": 0.51, "r²SCAN": 0.57}, {"member": "48%: a dangling bond on Si, backed by three Si, 0.6 Å into the Si from interface 1, the upper (001) face of Si under SiO₂ (at H104), from the valence edge of Si", "HSE06": 0.82, "HISS": 1.16, "TASK": 0.51, "r²SCAN": 0.56}, {"member": "100%: a dangling bond on Si, backed by three Si, 0.6 Å into the Si from interface 1, the upper (001) face of Si under SiO₂ (at H104), from the valence edge of Si", "HSE06": 0.82, "HISS": 1.16, "TASK": 0.51, "r²SCAN": 0.56}], "agreement": {"margin": 0.05, "HISS against HSE06": {"on_each_member's_sign": {"agree": 3, "disagree": 0}, "on_each_pair's_order": {"agree": 0, "disagree": 0, "too_close_to_tell": 3}, "mean_difference": 0.34, "mean_absolute_difference_as_percent_of_the_mean_size": 41.5, "mean_absolute_difference_in_changes_between_members_as_percent_of_their_mean_size": null}, "TASK against HSE06": {"on_each_member's_sign": {"agree": 3, "disagree": 0}, "on_each_pair's_order": {"agree": 0, "disagree": 0, "too_close_to_tell": 3}, "mean_difference": -0.31, "mean_absolute_difference_as_percent_of_the_mean_size": 37.8, "mean_absolute_difference_in_changes_between_members_as_percent_of_their_mean_size": null}, "r²SCAN against HSE06": {"on_each_member's_sign": {"agree": 3, "disagree": 0}, "on_each_pair's_order": {"agree": 0, "disagree": 0, "too_close_to_tell": 3}, "mean_difference": -0.257, "mean_absolute_difference_as_percent_of_the_mean_size": 31.3, "mean_absolute_difference_in_changes_between_members_as_percent_of_their_mean_size": null}}}, {"quantity": "the formation energy of charge +1, in eV, from the site with its H, with atoms exchanged with their elements and the Fermi level at the valence edge that each member names", "methods_and_checks": ["Plane-wave PAW DFT, with waves that fade out about a cutoff of 510 eV and end at 561, the one k-point (¼, ¼, ¼) and 0.01 eV of Gaussian smearing. The meta-GGA r²SCAN and the screened hybrid HSE06 each relaxed all the atoms, at a fixed lattice. Each cell is a periodic stack of 200 to 350 atoms or so, and a charge's images are corrected for in a model of layered dielectrics. Each charge has the lowest form that a search found near that site with the charge kept at the defect. Where a level lies outside the stack's gap, one of its charges is only metastable, and may lie several eV over a form that gives its carrier to the bands. A layer's band edges are calculated apart, in the same functional on a k-mesh, and lined up by the potential at its inner atoms. They are the bulk material's, and lack a thin layer's confinement, though a monolayer's are those of the lone sheet. A crystal's have r²SCAN's shift from spin–orbit coupling, which nothing else has, and a glass's lie in the tails of its bands. Against 10 measured levels of dangling bonds at Si and SiC under SiO₂, HSE06 was 0.58 eV off on average (28% of the gap). That failed our check, as it did no better between like cases than predicting no change. On Si its +1/0 levels were on average 0.31 eV too low (28%), and its 0/−1 levels 0.13 eV too high (12%). On SiC those of a C adatom over a second-layer C, which may not be the measured centre, were 2.01 eV too high (62%). Against 46 measured levels of main-group defects in bulk crystals, placed in the middle of such stacks' channels, HSE06 gave a value for 43, and was 0.13 eV off on average (7% of the gap). That missed our marks, but beat predicting no change between like cases. Against 24 measured levels of transition metals placed likewise, HSE06 was 0.18 eV off on average (13% of the gap). That passed our check. Against 9 measured levels in insulators, which are less surely assigned, HSE06 gave a value for 7, and was 0.54 eV off on average (8% of the insulator's calculated gap), mostly too low. That missed our marks, but beat predicting no change between like cases. Against 36 measured valence offsets at insulators, HSE06 was 0.73 eV off on average (36% of their size), mostly too low. That missed our marks, but beat predicting no change between like cases. HSE06's isotropic hyperfine couplings were a median of 22% from 9 measured ones. That missed our marks, but beat predicting no change between like cases."], "members": [{"member": "0%: a dangling bond on Si, backed by three Si, 0.6 Å into the Si from interface 1, the upper (001) face of Si under SiO₂ (at H104), from the valence edge of Si", "HSE06": 1.2, "HISS": 1.18, "r²SCAN": 1.27}, {"member": "48%: a dangling bond on Si, backed by three Si, 0.6 Å into the Si from interface 1, the upper (001) face of Si under SiO₂ (at H104), from the valence edge of Si", "HSE06": 1.19, "HISS": 1.18, "r²SCAN": 1.28}, {"member": "100%: a dangling bond on Si, backed by three Si, 0.6 Å into the Si from interface 1, the upper (001) face of Si under SiO₂ (at H104), from the valence edge of Si", "HSE06": 1.19, "HISS": 1.17, "r²SCAN": 1.27}], "agreement": {"margin": 0.05, "all methods": {"on_each_member's_sign": {"agree": 3, "disagree": 0}, "on_each_pair's_order": {"agree": 0, "disagree": 0, "too_close_to_tell": 3}}, "HISS against HSE06": {"on_each_member's_sign": {"agree": 3, "disagree": 0}, "on_each_pair's_order": {"agree": 0, "disagree": 0, "too_close_to_tell": 3}, "mean_difference": -0.0167, "mean_absolute_difference_as_percent_of_the_mean_size": 1.4, "mean_absolute_difference_in_changes_between_members_as_percent_of_their_mean_size": null}, "r²SCAN against HSE06": {"on_each_member's_sign": {"agree": 3, "disagree": 0}, "on_each_pair's_order": {"agree": 0, "disagree": 0, "too_close_to_tell": 3}, "mean_difference": 0.08, "mean_absolute_difference_as_percent_of_the_mean_size": 6.7, "mean_absolute_difference_in_changes_between_members_as_percent_of_their_mean_size": null}}}, {"quantity": "the formation energy of charge 0, in eV, from the site with its H, with atoms exchanged with their elements", "methods_and_checks": ["Plane-wave PAW DFT, with waves that fade out about a cutoff of 510 eV and end at 561, the one k-point (¼, ¼, ¼) and 0.01 eV of Gaussian smearing. The meta-GGA r²SCAN and the screened hybrid HSE06 each relaxed all the atoms, at a fixed lattice. Each cell is a periodic stack of 200 to 350 atoms or so, and a charge's images are corrected for in a model of layered dielectrics. Each charge has the lowest form that a search found near that site with the charge kept at the defect. Where a level lies outside the stack's gap, one of its charges is only metastable, and may lie several eV over a form that gives its carrier to the bands. A layer's band edges are calculated apart, in the same functional on a k-mesh, and lined up by the potential at its inner atoms. They are the bulk material's, and lack a thin layer's confinement, though a monolayer's are those of the lone sheet. A crystal's have r²SCAN's shift from spin–orbit coupling, which nothing else has, and a glass's lie in the tails of its bands. Against 10 measured levels of dangling bonds at Si and SiC under SiO₂, HSE06 was 0.58 eV off on average (28% of the gap). That failed our check, as it did no better between like cases than predicting no change. On Si its +1/0 levels were on average 0.31 eV too low (28%), and its 0/−1 levels 0.13 eV too high (12%). On SiC those of a C adatom over a second-layer C, which may not be the measured centre, were 2.01 eV too high (62%). Against 46 measured levels of main-group defects in bulk crystals, placed in the middle of such stacks' channels, HSE06 gave a value for 43, and was 0.13 eV off on average (7% of the gap). That missed our marks, but beat predicting no change between like cases. Against 24 measured levels of transition metals placed likewise, HSE06 was 0.18 eV off on average (13% of the gap). That passed our check. Against 9 measured levels in insulators, which are less surely assigned, HSE06 gave a value for 7, and was 0.54 eV off on average (8% of the insulator's calculated gap), mostly too low. That missed our marks, but beat predicting no change between like cases. Against 36 measured valence offsets at insulators, HSE06 was 0.73 eV off on average (36% of their size), mostly too low. That missed our marks, but beat predicting no change between like cases. HSE06's isotropic hyperfine couplings were a median of 22% from 9 measured ones. That missed our marks, but beat predicting no change between like cases."], "members": [{"member": "0%: a dangling bond on Si, backed by three Si, 0.6 Å into the Si from interface 1, the upper (001) face of Si under SiO₂ (at H104), from the valence edge of Si", "HSE06": 1.19, "HISS": 1.24, "r²SCAN": 1.12}, {"member": "48%: a dangling bond on Si, backed by three Si, 0.6 Å into the Si from interface 1, the upper (001) face of Si under SiO₂ (at H104), from the valence edge of Si", "HSE06": 1.18, "HISS": 1.24, "r²SCAN": 1.12}, {"member": "100%: a dangling bond on Si, backed by three Si, 0.6 Å into the Si from interface 1, the upper (001) face of Si under SiO₂ (at H104), from the valence edge of Si", "HSE06": 1.18, "HISS": 1.24, "r²SCAN": 1.12}], "agreement": {"margin": 0.05, "all methods": {"on_each_member's_sign": {"agree": 3, "disagree": 0}, "on_each_pair's_order": {"agree": 0, "disagree": 0, "too_close_to_tell": 3}}, "HISS against HSE06": {"on_each_member's_sign": {"agree": 3, "disagree": 0}, "on_each_pair's_order": {"agree": 0, "disagree": 0, "too_close_to_tell": 3}, "mean_difference": 0.0567, "mean_absolute_difference_as_percent_of_the_mean_size": 4.8, "mean_absolute_difference_in_changes_between_members_as_percent_of_their_mean_size": null}, "r²SCAN against HSE06": {"on_each_member's_sign": {"agree": 3, "disagree": 0}, "on_each_pair's_order": {"agree": 0, "disagree": 0, "too_close_to_tell": 3}, "mean_difference": -0.0633, "mean_absolute_difference_as_percent_of_the_mean_size": 5.4, "mean_absolute_difference_in_changes_between_members_as_percent_of_their_mean_size": null}}}, {"quantity": "the formation energy of charge −1, in eV, from the site with its H, with atoms exchanged with their elements and the Fermi level at the valence edge that each member names", "methods_and_checks": ["Plane-wave PAW DFT, with waves that fade out about a cutoff of 510 eV and end at 561, the one k-point (¼, ¼, ¼) and 0.01 eV of Gaussian smearing. The meta-GGA r²SCAN and the screened hybrid HSE06 each relaxed all the atoms, at a fixed lattice. Each cell is a periodic stack of 200 to 350 atoms or so, and a charge's images are corrected for in a model of layered dielectrics. Each charge has the lowest form that a search found near that site with the charge kept at the defect. Where a level lies outside the stack's gap, one of its charges is only metastable, and may lie several eV over a form that gives its carrier to the bands. A layer's band edges are calculated apart, in the same functional on a k-mesh, and lined up by the potential at its inner atoms. They are the bulk material's, and lack a thin layer's confinement, though a monolayer's are those of the lone sheet. A crystal's have r²SCAN's shift from spin–orbit coupling, which nothing else has, and a glass's lie in the tails of its bands. Against 10 measured levels of dangling bonds at Si and SiC under SiO₂, HSE06 was 0.58 eV off on average (28% of the gap). That failed our check, as it did no better between like cases than predicting no change. On Si its +1/0 levels were on average 0.31 eV too low (28%), and its 0/−1 levels 0.13 eV too high (12%). On SiC those of a C adatom over a second-layer C, which may not be the measured centre, were 2.01 eV too high (62%). Against 46 measured levels of main-group defects in bulk crystals, placed in the middle of such stacks' channels, HSE06 gave a value for 43, and was 0.13 eV off on average (7% of the gap). That missed our marks, but beat predicting no change between like cases. Against 24 measured levels of transition metals placed likewise, HSE06 was 0.18 eV off on average (13% of the gap). That passed our check. Against 9 measured levels in insulators, which are less surely assigned, HSE06 gave a value for 7, and was 0.54 eV off on average (8% of the insulator's calculated gap), mostly too low. That missed our marks, but beat predicting no change between like cases. Against 36 measured valence offsets at insulators, HSE06 was 0.73 eV off on average (36% of their size), mostly too low. That missed our marks, but beat predicting no change between like cases. HSE06's isotropic hyperfine couplings were a median of 22% from 9 measured ones. That missed our marks, but beat predicting no change between like cases."], "members": [{"member": "0%: a dangling bond on Si, backed by three Si, 0.6 Å into the Si from interface 1, the upper (001) face of Si under SiO₂ (at H104), from the valence edge of Si", "HSE06": 2.0, "HISS": 2.4, "r²SCAN": 1.69}, {"member": "48%: a dangling bond on Si, backed by three Si, 0.6 Å into the Si from interface 1, the upper (001) face of Si under SiO₂ (at H104), from the valence edge of Si", "HSE06": 2.0, "HISS": 2.4, "r²SCAN": 1.69}, {"member": "100%: a dangling bond on Si, backed by three Si, 0.6 Å into the Si from interface 1, the upper (001) face of Si under SiO₂ (at H104), from the valence edge of Si", "HSE06": 2.0, "HISS": 2.4, "r²SCAN": 1.68}], "agreement": {"margin": 0.05, "all methods": {"on_each_member's_sign": {"agree": 3, "disagree": 0}, "on_each_pair's_order": {"agree": 0, "disagree": 0, "too_close_to_tell": 3}}, "HISS against HSE06": {"on_each_member's_sign": {"agree": 3, "disagree": 0}, "on_each_pair's_order": {"agree": 0, "disagree": 0, "too_close_to_tell": 3}, "mean_difference": 0.4, "mean_absolute_difference_as_percent_of_the_mean_size": 20.0, "mean_absolute_difference_in_changes_between_members_as_percent_of_their_mean_size": null}, "r²SCAN against HSE06": {"on_each_member's_sign": {"agree": 3, "disagree": 0}, "on_each_pair's_order": {"agree": 0, "disagree": 0, "too_close_to_tell": 3}, "mean_difference": -0.313, "mean_absolute_difference_as_percent_of_the_mean_size": 15.7, "mean_absolute_difference_in_changes_between_members_as_percent_of_their_mean_size": null}}}]}